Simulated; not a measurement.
{"formula": "FeNi12Sb3", "space_group": "P4/mmm", "property": "Bader charges", "method": {"name": "r²SCAN, with Bader's analysis of the density", "program": "our DFT code", "known_error": "In our tests on over 100 crystals, our DFT code's and VASP's mean charges of an element differed by 0.01 e in the median, and by about 0.3 e at most, in perchlorates, where our DFT code's match a calculation with all the electrons."}, "notes": ["A Bader charge is not an oxidation state: in a salt it's usually smaller, and in an alloy it also counts how the atoms share the space.", "Our own script averages the atoms' charges, and gives any maximum of the density on a bond between two like atoms of a non-metal or metalloid to those atoms.", "Electrons between the atoms, as in an electride, count as an atom's unless the density has a maximum there.", "The values leave out spin–orbit coupling.", "The remaining notes are on the crystal's structure and ground state.", "r²SCAN puts the magnetic metals Cr, Fe and Co too low in energy beside many of their compounds, so one that has been made can seem unstable, most of all where that element is among its competing phases.", "r²SCAN can give a metal moments that are too large, or that the real one lacks, and can choose the wrong order."], "caution": "The crystal's structure or ground state is in some doubt; see the notes after the results.", "values": {"mean_charges_e": {"Fe": 0.54, "Ni": -0.12, "Sb": 0.31}, "mean_basin_volumes_Å3": {"Fe": 10.3, "Ni": 11.3, "Sb": 16.2}}, "structure": {"cell": {"a": 3.663, "c": 14.503}, "sites": [["Fe", "1a", 0, 0, 0], ["Ni", "1c", 0.5, 0.5, 0], ["Ni", "1d", 0.5, 0.5, 0.5], ["Ni", "2h", 0.5, 0.5, 0.2456], ["Ni", "4i", 0, 0.5, 0.1142], ["Ni", "4i", 0, 0.5, 0.3722], ["Sb", "1b", 0, 0, 0.5], ["Sb", "2g", 0, 0, 0.2426]], "relaxed_in": "r²SCAN", "starting_structure": "a calculated one from the Alexandria database"}, "ground_state": {"method": "r²SCAN", "program": "our DFT code", "energy_above_hull_meV_per_atom": 41, "magnetic_order": "ferromagnetic", "kind_of_order_is_decided_in_this_method": false}, "notes_on_the_results": {"notes": ["The remaining notes are on the crystal's structure and ground state.", "The magnetic order is undecided, since the lowest states are too close to rank with confidence."]}, "run_times": {"this_property": ["Our DFT code, r²SCAN single point with Bader charges (16 atoms, 1,296 k-points, spin-polarised): 2.9 min on 16 vCPUs (Intel Xeon)."]}}